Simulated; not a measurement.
{"formula": "Ba(PF6)2", "space_group": "P-4m2", "property": "spin–orbit splittings at the band edges", "method": {"name": "r²SCAN with spin–orbit coupling", "program": "dft", "known_error": "In our tests on 11 semiconductors with no atom heavier than tellurium, r²SCAN's split-off energies were typically 5% under the measured ones (in Carrier and Wei, arXiv:cond-mat/0403409), while its gaps are usually too narrow, and its spin splittings have had only one test against measurement (Sakano et al., arXiv:1205.3005)."}, "notes": ["The bands, and so the gap, were made self-consistent with spin–orbit coupling, with no atom moved.", "The remaining notes are on the crystal's structure and ground state.", "The gap of a halide in r²SCAN+rVV10 is typically 25 to 35% too narrow, by our tests."], "caution": "The crystal's structure or ground state is in some doubt; see the notes after the results.", "structure": {"cell": {"a": 5.858, "c": 6.434}, "sites": [["Ba", "1a", 0, 0, 0], ["P", "2g", 0, 0.5, 0.2886], ["F", "2g", 0, 0.5, 0.0287], ["F", "2g", 0, 0.5, 0.5317], ["F", "8l", 0.1943, 0.3035, 0.278]], "relaxed_in": "r²SCAN+rVV10", "starting_structure": "a calculated one, made by putting other elements into a structure from the Materials Project or the Crystallography Open Database and relaxing it with the learned potential PET-OMat"}, "values": {"r²SCAN_gap_without_the_coupling_eV": 8.66, "r²SCAN_gap_with_the_coupling_eV": 8.66, "valence_top_at": "Γ", "conduction_bottom_at": "Γ", "valence_spin_splitting_meV": 0, "valence_spin_splitting_coefficient_α_eV_Å": "under 0.05", "conduction_spin_splitting_meV": 0, "conduction_spin_splitting_coefficient_α_eV_Å": "under 0.05"}, "ground_state": {"method": "r²SCAN+rVV10", "program": "dft", "energy_above_hull_meV_per_atom": 17, "magnetic_order": "none"}, "notes_on_the_results": {"notes": ["Without the coupling, neither edge is a threefold level that lies clear of the other bands, so no split-off energy is given.", "Spins at the valence edge: the band's two branches lie within 1 meV of each other. Near Γ they have no splitting that is linear in k, or one with a coefficient under 0.05 eV Å.", "Spins at the conduction edge: the band's two branches lie within 1 meV of each other. Near Γ they have no splitting that is linear in k, or one with a coefficient under 0.05 eV Å.", "The remaining notes are on the crystal's structure and ground state.", "The crystal's relaxation moved far from the starting structure.", "The crystal lies 17 meV per atom above another structure of this formula, one built by analogy with a form of BaSb₂F₁₂, in space group P1."]}, "run_times": {"this_property": ["r²SCAN single point, 2 runs (15 atoms): 9 s (48 k-points) and 15 s (192 k-points) on 4 vCPUs (AMD EPYC).", "r²SCAN single point with band energies, 2 runs (15 atoms, 48 k-points): 13 s (bands at 19 k-points) and 22 s (bands at 54 k-points) on 4 vCPUs (AMD EPYC).", "r²SCAN+SOC single point with band energies (15 atoms, 48 k-points, with a search for the band edges over many further k-points): 26 s on 16 vCPUs (AMD EPYC).", "Together these used 11 vCPU-minutes."]}}